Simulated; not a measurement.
{"formula": "ScPtSb", "space_group": "F-43m", "property": "phonon spectrum", "method": {"name": "harmonic phonons by finite displacements in r²SCAN", "program": "The DFT code for the forces and phonopy 4.13 for the interpolation, with our own scripts for the force constants and sums", "known_error": "In our tests of r²SCAN on insulators without moments, the highest optical frequency at Γ, without any longitudinal shift, was typically 1.3% from the measured one (91 crystals) and the entropy at 298 K 1.2% (62), with nine in ten within about 6 and 4%, but one soft polar mode was 30% too low."}, "notes": ["The force constants are from frozen waves at 8 distinct wavevectors, on a superlattice that is at least 17 Å across.", "The LO–TO splitting is from Born charges and ε∞ found by perturbation theory with r²SCAN.", "The optical frequencies at Γ are without the shift of the longitudinal modes.", "The sums over the modes are given whether or not the crystal survives to each temperature, and leave out anharmonicity and thermal expansion.", "An instability between the calculated wavevectors could be missed, as could a weak one to a uniform strain.", "The Debye temperature is that of a Debye spectrum with the same mean frequency, and can lie far from the usual one, which rests on the sound waves.", "The dispersion's lines are in the reciprocal axes of the conventional cell, and run from Γ up to the wave that doubles the primitive cell. A point with * is interpolated, which is least sure for the lowest branches, and can make a real mode imaginary. At ζ = 0 the longitudinal modes have their shift for that direction.", "The values leave out spin–orbit coupling.", "The remaining notes are on the crystal's structure and ground state.", "With spin–orbit coupling a gap in r²SCAN is usually too narrow, so it needn't be nearer the real one than the gap without."], "caution": "The crystal's structure or ground state is in some doubt; see the notes after the results.", "structure": {"cell": {"a": 6.352}, "sites": [["Sc", "4a", 0, 0, 0], ["Pt", "4c", 0.25, 0.25, 0.25], ["Sb", "4b", 0.5, 0.5, 0.5]], "relaxed_in": "r²SCAN", "starting_structure": "a calculated one from the Materials Project"}, "values": {"has_imaginary_modes": false, "highest_frequency_cm-1": 267, "optical_frequencies_at_gamma_cm-1": [154, 154, 154, 228, 228, 228], "highest_longitudinal_frequency_at_gamma_cm-1": 236, "frequencies_at_zone_boundary_cm-1": {"L": [74, 74, 113, 157, 157, 163, 222, 222, 267], "X": [91, 91, 118, 130, 140, 140, 244, 244, 257]}, "dispersion_cm-1": {"(ζ, 0, 0)": {"ζ = 0": [0, 0, 0, 154, 154, 160, 228, 228, 236], "ζ = 1/4*": [34, 34, 56, 153, 153, 161, 232, 232, 235], "ζ = 1/2": [62, 62, 96, 149, 149, 155, 236, 238, 238], "ζ = 3/4*": [83, 83, 114, 139, 144, 144, 242, 242, 249], "ζ = 1": [91, 91, 118, 130, 140, 140, 244, 244, 257]}, "(ζ, ζ, 0)": {"ζ = 0": [0, 0, 0, 154, 154, 160, 228, 228, 236], "ζ = 1/4*": [41, 47, 77, 151, 156, 160, 222, 235, 245], "ζ = 1/2": [73, 84, 105, 141, 157, 163, 219, 241, 256], "ζ = 3/4*": [88, 100, 107, 129, 147, 156, 235, 242, 260], "ζ = 1": [91, 91, 118, 130, 140, 140, 244, 244, 257]}, "(ζ, ζ, ζ)": {"ζ = 0": [0, 0, 0, 154, 154, 160, 228, 228, 236], "ζ = 1/8*": [27, 27, 52, 154, 154, 160, 227, 227, 242], "ζ = 1/4": [51, 51, 90, 155, 155, 159, 225, 225, 255], "ζ = 3/8*": [68, 68, 109, 156, 156, 161, 223, 223, 264], "ζ = 1/2": [74, 74, 113, 157, 157, 163, 222, 222, 267]}}, "density_of_states": {"bin_width_cm-1": 20, "percent_of_modes": [0, 1, 2, 8, 12, 10, 5, 22, 6, 0, 1, 18, 11, 4]}, "mean_frequency_cm-1": 159, "mean_frequency_by_element_cm-1": {"Sc": 227, "Pt": 104, "Sb": 145}, "debye_temperature_of_the_mean_frequency_K": 305, "widest_gap_cm-1": 54, "branch_groups": [{"branches": 6, "range_cm-1": [0, 164], "kinetic_energy_percent": {"Pt": 48, "Sb": 46}}, {"branches": 3, "range_cm-1": [218, 267], "kinetic_energy_percent": {"Sc": 89}}], "zero_point_energy_meV_per_atom": 29.6, "vibrational_free_energy_meV_per_atom": {"50 K": 29, "100 K": 25, "200 K": 5, "298 K": -26, "600 K": -163, "1000 K": -406}, "vibrational_entropy_J_per_K_mol_atoms": {"50 K": 3.6, "100 K": 11.9, "200 K": 25.5, "298 K": 34.7, "600 K": 51.6, "1000 K": 64.2}, "isochoric_heat_capacity_J_per_K_mol_atoms": {"50 K": 7.6, "100 K": 16.3, "200 K": 22.1, "298 K": 23.6, "600 K": 24.6, "1000 K": 24.8}, "isochoric_specific_heat_at_298_K_J_per_g_K": 0.196, "mean_on_site_force_constant_N_per_m": {"Sc": 141, "Pt": 142, "Sb": 164}, "rms_displacement_along_one_axis_at_298_K_Å": {"Sc": 0.071, "Pt": 0.072, "Sb": 0.067}, "rms_displacement_along_one_axis_at_0_K_Å": {"Sc": 0.042, "Pt": 0.031, "Sb": 0.033}}, "ground_state": {"method": "r²SCAN", "program": "dft", "energy_above_hull_meV_per_atom": 0, "magnetic_order": "none"}, "notes_on_the_results": {"notes": ["The zone's boundary is listed only where a wave doubles the cell. The softest mode there has 76% of its kinetic energy on Pt and 19% on Sb, and moves the atoms mostly across the wavevector. Pt moves furthest.", "The remaining notes are on the crystal's structure and ground state.", "Without spin–orbit coupling, a narrow gap in r²SCAN of a compound of Sb, Te, Hg or Tl can be too wide as well as too narrow."]}, "run_times": {"this_property": ["r²SCAN single point, 3 runs (3 atoms, 1,024 k-points): 8 to 27 s each on 4 vCPUs (AMD EPYC), summing to 61 s.", "r²SCAN single point, 21 runs: from 15 s (6 atoms, 512 k-points) to 36 s (12 atoms, 256 k-points) on 16 vCPUs (AMD EPYC), summing to 9.2 min.", "r²SCAN DFPT permittivity and Born charges with their ground state (3 atoms, 7×7×7 k-mesh, further k-points of its own for the field's response): 14 s on 4 vCPUs (AMD EPYC).", "phonopy, phonon spectrum and thermal properties from given force constants (3 atoms): 2 s on 4 vCPUs (AMD EPYC).", "phonopy, phonon density of states from given force constants (3 atoms): 2 s on 4 vCPUs (AMD EPYC).", "phonopy, phonon dispersion from given force constants (3 atoms): 2 s on 4 vCPUs (AMD EPYC).", "Together these used 2.6 vCPU-hours."]}}